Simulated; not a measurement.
{"formula": "TiCr2", "space_group": "P6_3/mmc", "property": "relaxed structure and ground state", "method": {"name": "optB86b-vdW", "program": "VASP 6.6.1", "in_general": "The crystal is relaxed with density functional theory in VASP, a plane-wave PAW code, using optB86b-vdW, a nonlocal van der Waals functional, with spin. DFT starts from a learned potential's guess (PET-MAD or PET-OMat) where that lies near the starting structure, and from the starting structure too where the guess goes far. A few collinear magnetic orders are tried wherever a moment survives, and the relaxation keeps the starting symmetry unless such an order lowers it. All this is at 0 K, for perfectly ordered crystals, without zero-point energy, spin–orbit coupling or a Hubbard U. VASP gives the energies, forces and stresses, and our own optimiser moves the atoms and the cell, with the stress corrected for the finite cutoff."}, "structure": {"cell": {"a": 4.845, "c": 7.77}, "sites": [["Ti", "4f", "1/3", "2/3", 0.0605], ["Cr", "2a", 0, 0, 0], ["Cr", "6h", 0.8301, 0.6602, 0.25]], "relaxed_in": "optB86b-vdW", "starting_structure": "a measured one from the Crystallography Open Database", "before_relaxation": {"space_group": "P6_3/mmc", "cell": {"a": 4.932, "c": 8.005}, "sites": [["Ti", "4f", "1/3", "2/3", 0.0625], ["Cr", "2a", 0, 0, 0], ["Cr", "6h", 0.833, 0.666, 0.25]]}}, "values": {"volume_Å3_per_atom": 13.16, "density_g_per_cm3": 6.39, "formation_energy_eV_per_atom": -0.087, "band_gap_eV": 0.0, "magnetic_order": "none"}, "measured": ["Measured at an unlisted temperature: a = 4.932 Å and c = 8.005 Å (Dopovidi Akademii Nauk Ukrains'koi RSR, Seriya A: Fiziko-Tekhnichni ta Matematichni Nauki, page 837, 1970; COD 1525361). The relaxed volume is 6.3% smaller. In the measured cell, the relaxed fractional coordinates put every atom within 0.03 Å of its measured place."], "notes_on_the_results": {"notes": ["Relaxed TiCr₂: space group P6_3/mmc, 12 atoms in the primitive cell, 13.16 Å³ per atom, 6.39 g/cm³", "Neighbours: Ti has 12 Cr (3 at 2.77 and 9 at 2.84 Å) and 4 Ti (1 at 2.94 and 3 at 2.95 Å). Cr1 has 6 Cr at 2.41 Å and 6 Ti at 2.84 Å [icosahedron]. Cr2 has 6 Cr (2 at 2.38, 2 at 2.41 and 2 at 2.47 Å) and 6 Ti (2 at 2.77 and 4 at 2.84 Å) [icosahedron].", "Formation energy: −0.087 eV per atom, from ω-Ti (space group P6/mmm; optB86b-vdW puts this form 11 meV per atom lower than hcp Ti) and antiferromagnetic bcc Cr (space group Im-3m).", "Magnetism: no moments. No lower state came from starting with parallel or opposed spins.", "Band gap (optB86b-vdW): none, so it is a metal. The density of states at the Fermi level, averaged over about 0.1 eV, is 0.60 per eV per atom."]}, "run_times": {"this_calculation": ["VASP, optB86b-vdW single point, 15 runs (12 atoms): from 79 s (48 k-points, spin-polarised, light settings) to 11 min (196 k-points, spin-polarised, light settings) on 16 vCPUs, summing to 70 min.", "VASP, optB86b-vdW single point, 5 runs (24 atoms, 96 k-points, spin-polarised, light settings): 11 to 21 min each on 32 vCPUs (AMD EPYC), summing to 80 min.", "The learned potential PET-OMat, finite-difference Hessian to precondition DFT's relaxation, 2 runs (12 atoms): 12 to 13 s each on 4 vCPUs (AMD EPYC).", "VASP, optB86b-vdW relaxation, 2 runs (12 atoms, 3 steps): 5.2 min (144 k-points) and 11 min (320 k-points) on 16 vCPUs (AMD EPYC).", "VASP, optB86b-vdW single point with band energies (12 atoms, 320 k-points, bands at 88 k-points): 7.0 min on 16 vCPUs (AMD EPYC).", "Together these used 67 vCPU-hours."]}}